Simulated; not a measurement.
{"formula": "Rb2SbB3O8", "space_group": "P2_1/c", "property": "orbital make-up of the electronic states", "method": {"name": "r²SCAN, with Löwdin's projections of the states", "program": "our DFT code", "known_error": "In our tests on 61 crystals, our DFT code and VASP agreed within 0.05 eV on a centre and 1 point on a share nine times in ten, but another choice of orbitals often changes a share by 10 to 60% of itself, and typically moves a centre by 0.1 eV, or by 0.3 for an early metal's d and 0.7 for a metal's p."}, "notes": ["Our DFT code projects the states on free atoms' orbitals, made orthogonal by Löwdin's method, and our own script averages over energy, so counts and shares are approximate.", "A shell's centre is the mean energy of the middle 80% of its filled states, over all its element's atoms, and its marks are the means around their 10% and 90% points. Its count includes its share of the bonds, so a formally empty shell has one too.", "What a shell has below the lowest energy that is counted, as in the 2s bands of N, O and F, is left out, so its count can be short.", "Energies are from the valence-band top, and states are counted down to −12 eV, or −17 for Rb 4p and Sb 5s. A shell may have gaps between its marks, so its centre is a mean and needn't be a level. Weight in a distant band can pull a mark far out, and the centre too.", "The shares of the highest filled and the lowest empty state are means over any states that are degenerate with them. Those within 0.3 eV can differ, since a flatter band nearby can outweigh that state.", "These states are calculated without spin–orbit coupling, which would split Rb 4p and Sb 5p.", "The remaining notes are on the crystal's structure and ground state.", "The gap in r²SCAN is typically 20 to 30% too narrow, by our tests."], "caution": "Some of these results are doubtful; see the notes after them.", "values": {"filled_shells": {"Rb 4p": {"electrons_per_atom": 6.0, "centre_eV": -8.44, "lower_mark_eV": -8.8, "upper_mark_eV": -7.9}, "Sb 5s": {"electrons_per_atom": 0.7, "centre_eV": -8.75, "lower_mark_eV": -9.5, "upper_mark_eV": -4.2}, "Sb 5p": {"electrons_per_atom": 1.2, "centre_eV": -5.38, "lower_mark_eV": -7.2, "upper_mark_eV": -2.0}, "B 2p": {"electrons_per_atom": 1.1, "centre_eV": -4.68, "lower_mark_eV": -7.4, "upper_mark_eV": -2.5}, "O 2p": {"electrons_per_atom": 5.0, "centre_eV": -2.59, "lower_mark_eV": -6.8, "upper_mark_eV": -0.4}}, "shares_within_0.3_eV_of_the_valence_band_top_percent": {"O 2p": 96, "B 2p": 1, "Sb 5p": 1, "the rest": 2}, "shares_within_0.3_eV_of_the_conduction_band_bottom_percent": {"Sb 5s": 26, "O 2p": 23, "B 2p": 3, "the rest": 48}, "shares_of_the_highest_filled_state_percent": {"O 2p": 97, "the rest": 2}, "shares_of_the_lowest_empty_state_percent": {"Sb 5s": 22, "O 2p": 19, "B 2p": 2, "the rest": 57}}, "structure": {"cell": {"a": 5.97, "b": 11.368, "c": 11.376, "beta": 103.67}, "sites": [["Rb", "4e", 0.2103, 0.0995, 0.416], ["Rb", "4e", 0.2504, 0.0977, 0.0175], ["Sb", "4e", 0.3695, 0.6902, 0.7193], ["B", "4e", 0.0989, 0.1666, 0.7073], ["B", "4e", 0.2423, 0.7405, 0.4468], ["B", "4e", 0.3332, 0.5237, 0.2046], ["O", "4e", 0.0155, 0.736, 0.9015], ["O", "4e", 0.0479, 0.6526, 0.7068], ["O", "4e", 0.1507, 0.0499, 0.6631], ["O", "4e", 0.2907, 0.641, 0.1806], ["O", "4e", 0.3094, 0.2276, 0.7701], ["O", "4e", 0.3078, 0.6614, 0.5416], ["O", "4e", 0.4159, 0.7153, 0.8979], ["O", "4e", 0.4506, 0.5175, 0.7403]], "relaxed_in": "r²SCAN", "starting_structure": "a measured one from the Crystallography Open Database"}, "ground_state": {"method": "r²SCAN", "program": "our DFT code", "energy_above_hull_meV_per_atom": 0, "magnetic_order": "none"}, "notes_on_the_results": {"notes": ["The highest energy at which Rb 4p holds most of the states is −8.12 eV, with no empty range between that and the next filled states.", "The rest of the states lies in shells that aren't named, such as most elements' outer s, or in no orbital, as between the atoms. At the conduction-band bottom it is so large that the named shells are a poor description. Most metals' empty p shells aren't projected on, so their neighbours' counts and shares take in part of that weight."]}, "run_times": {"this_property": ["Our DFT code, r²SCAN single point with density of states (56 atoms, 45 k-points, 250-point k-mesh for the density of states): 5.4 min on 16 vCPUs (AMD EPYC)."]}}